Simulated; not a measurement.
{"formula": "Ba5Bi2O10", "space_group": "Cc", "property": "second-order optical susceptibility", "method": {"name": "r²SCAN perturbation theory to third order, for the electrons at low frequency with the ions held", "program": "The DFT code, with our own scripts for the figures over directions", "known_error": "In our tests on 17 crystals with gaps over 1.5 eV in r²SCAN, a main entry was typically 15% from the one measured with infrared light and at worst 3 times it, in NaNO₂, and small entries were far rougher."}, "notes": ["The response has local fields but no excitons, and keeps r²SCAN's own gap, which is about 1.9 eV on its k-mesh, though a mesh can miss the band edges.", "d is half of χ⁽²⁾, in Voigt's notation with x along a, y along b and z normal to both. Symmetry, and Kleinman's at low frequency, gives the entries that aren't listed, and all change sign in the inverted crystal.", "A powder's d is Kurtz and Perry's root mean square over orientations, which ignores phase matching. The largest d is a size, without its sign.", "Miller's ratio is the powder's d over the cube of the mean linear susceptibility.", "Where a cation has a lone pair, as Pb, Bi and Sn can, r²SCAN can greatly overstate the polar distortion, as it did in PbTiO₃ and Sn₂P₂S₆.", "The tests that give the known error had no compound of Bi.", "The values leave out spin–orbit coupling.", "The remaining notes are on the crystal's structure and ground state.", "The gap in r²SCAN is typically 20 to 30% too narrow, by our tests."], "caution": "The crystal's structure or ground state is in some doubt; see the notes after the results.", "structure": {"cell": {"a": 6.254, "b": 10.869, "c": 18.474, "beta": 88.55}, "sites": [["Ba", "4a", 0, 0.0088, 0], ["Ba", "4a", 0.0223, 0.0145, 0.7442], ["Ba", "4a", 0.0226, 0.3175, 0.8951], ["Ba", "4a", 0.0475, 0.3409, 0.3507], ["Ba", "4a", 0.505, 0.1685, 0.6235], ["Bi", "4a", 0.0241, 0.3473, 0.7042], ["Bi", "4a", 0.4951, 0.1716, 0.0416], ["O", "4a", 0.0899, 0.4811, 0.2439], ["O", "4a", 0.182, 0.2136, 0.4779], ["O", "4a", 0.2532, 0.3829, 0.6112], ["O", "4a", 0.2119, 0.2353, 0.0032], ["O", "4a", 0.2562, 0.2541, 0.7586], ["O", "4a", 0.2699, 0.1843, 0.2745], ["O", "4a", 0.3157, 0.067, 0.1256], ["O", "4a", 0.4463, 0.4184, 0.3729], ["O", "4a", 0.5182, 0.0174, 0.9781], ["O", "4a", 0.4655, 0.3077, 0.132]], "relaxed_in": "r²SCAN", "starting_structure": "a guess, made by putting other elements into another crystal's structure, and relaxing or resizing it with learned potentials"}, "values": {"powder_d_pm_per_V": 6.57, "largest_d_with_pump_and_harmonic_polarised_alike_pm_per_V": 10.4, "light_polarised_for_that_d": "at θ = 72° from z and φ = 0° from x", "d_pm_per_V": {"d11": 7.4, "d32": -6.94, "d31": 5.95, "d13": -3.37, "d12": 1.43, "d33": -0.13}, "refractive_indices_for_light_polarised": {"at θ = 83° from z and φ = 180° from x": 1.981, "along b": 2.001, "at θ = 7° from z and φ = 0° from x": 2.091}, "miller_ratio_pm_per_V": 0.22}, "ground_state": {"method": "r²SCAN", "program": "dft", "energy_above_hull_meV_per_atom": 5, "magnetic_order": "none"}, "notes_on_the_results": {"notes": ["The remaining notes are on the crystal's structure and ground state.", "The crystal's relaxation moved far from the starting structure."]}, "run_times": {"this_property": ["r²SCAN DFPT Raman tensors and χ⁽²⁾ with their ground state (34 atoms, 32 k-points, further k-points of its own for the field's response): 11 min on 16 vCPUs (Intel Xeon)."]}}